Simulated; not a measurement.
{"formula": "TiCuSn", "space_group": "P6_3mc", "property": "vacancy", "of": {"defect": "Sn vacancy", "charge": 0}, "method": {"name": "r²SCAN supercell, relaxed in a fixed cell", "program": "dft", "known_error": "In 25 pure metals the vacancy's energy was 0.3 eV from the measured one on average and up to 1.1 eV off; no alloy or metallic compound was checked, and of magnetic compounds only two oxides, whose O vacancies were 0.3 and 0.9 eV too high."}, "notes": ["The values leave out spin–orbit coupling."], "caution": "The crystal's structure or ground state is in some doubt; see the notes after the results.", "structure": {"cell": {"a": 4.367, "c": 6.098}, "sites": [["Ti", "2a", 0, 0, 0], ["Cu", "2b", "1/3", "2/3", 0.2008], ["Sn", "2b", "1/3", "2/3", 0.7568]], "relaxed_in": "r²SCAN", "starting_structure": "a calculated one from the Materials Project"}, "values": {"formation_energy_with_its_atom_put_in_its_element_eV": null, "element_as": null, "change_of_net_moment_muB": null}, "ground_state": {"method": "r²SCAN", "program": "dft", "energy_above_hull_meV_per_atom": 8, "magnetic_order": "antiferromagnetic", "kind_of_order_is_decided_in_this_method": false}, "notes_on_the_results": {"notes": ["Its energy isn't settled. It changes the moments of atoms over 5.1 Å away by up to 0.4 μB, so the supercell has left the crystal's magnetic state. In a supercell of 48 atoms that repeats every 9.7 Å, the calculation gave 0.97 eV for the vacancy, against grey Sn (space group Fd-3m). A lone vacancy's energy in this crystal may be very different, so nothing here counts as a value. A learned potential (PET-OMat) gave DFT its first guess.", "The remaining notes are on the crystal's structure and ground state.", "The magnetic order is undecided, since the lowest states are too close to rank with confidence. Only some starts reach its moments, and DFT often gives such a metal moments that the real one lacks, so this one's may not be real."]}, "run_times": {"this_property": ["The learned potential PET-OMat, relaxations of a supercell with a vacancy (47 atoms, 1 defect position): 47 s on 16 vCPUs (AMD EPYC).", "r²SCAN relaxation in a fixed cell, 6 runs (3×3×3 k-mesh, spin-polarised): from 3.0 min (48 atoms, 5 steps) to 5.8 min (47 atoms, 5 steps) on 16 vCPUs, summing to 25 min.", "r²SCAN single point, 4 runs (spin-polarised): from 61 s (12 atoms, 768 k-points) to 33 min (47 atoms, 192 k-points) on 16 vCPUs (Intel Xeon), summing to 61 min.", "r²SCAN single point (12 atoms, 108 k-points, spin-polarised): 63 s on 4 vCPUs (Intel Xeon).", "Together these used 23 vCPU-hours.", "Its runs, timed or not, include those on the perfect crystal, but not any shared ones behind its element's energy."]}}